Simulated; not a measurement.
{"formula": "AlAs", "space_group": "F-43m", "property": "point defect", "of": {"defect": "interstitial H"}, "method": {"name": "HSE06 supercell at one k-point, with the atoms relaxed from where r²SCAN left them after a search in PBEsol, and corrected for its size, with r²SCAN's changes of energy in a larger supercell of 128 atoms", "program": "VASP 6.6.1, with our DFT code for the band gap and the permittivities, and pydefect 0.10.1 for the correction", "known_error": "Hydrogen's levels were 0.09 eV from measured ones on average in eight semiconductors; those tests had no larger supercell and no relaxation in the hybrid."}, "notes": ["Charges from +1 to −1 were calculated, in a supercell of 54 atoms whose images lie 12.0 Å apart. There, at one mean-value k-point, away from Γ, VASP relaxed eleven defect structures with PBEsol, and then, with r²SCAN, the best at each charge that the defect held. A relaxation stops, often at its first step in the second functional, once it is predicted to gain under 4 meV more in the first or 8 meV in the second, and that gain is counted. One that runs out of steps may have up to 50 meV left. The size correction (after Kumagai and Oba) uses a static permittivity of 10.2.", "Only the nearest neighbours are listed, so longer bonds may be left out.", "The remaining notes are on the crystal's structure and ground state.", "The gap in r²SCAN is typically 20 to 30% too narrow, by our tests."], "values": {"host_band_gap_eV": 2.09, "stable_charges": [1, -1], "transition_levels": [{"charges": "+1/-1", "above_valence_band_eV": 1.09, "below_conduction_band_eV": 1.0}]}, "structure": {"cell": {"a": 5.678}, "sites": [["Al", "4a", 0, 0, 0], ["As", "4c", 0.25, 0.25, 0.25]], "relaxed_in": "r²SCAN", "starting_structure": "a measured one from the Crystallography Open Database"}, "ground_state": {"method": "r²SCAN", "program": "our DFT code", "energy_above_hull_meV_per_atom": 0, "magnetic_order": "none"}, "notes_on_the_results": {"notes": ["VASP then relaxed the perfect cell and four of the defect's structures in HSE06, on the same lattice. The perfect cell's atoms hardly moved. The valence-band top is the perfect cell's highest level, moved by r²SCAN's step from its k-point to the true top, and the gap of 2.1 eV is HSE06's by our DFT code.", "With r²SCAN, VASP also relaxed the states that are stable or nearly so in a larger supercell, of 128 atoms whose images lie 16.1 Å apart, and corrected them likewise. That changed their energies by 0.00 eV at +1, +0.08 eV at 0 and −0.01 eV at −1. HSE06 wasn't run in that cell, and its energies at those charges are given the same changes.", "As the Fermi level rises through the gap, the defect's charge goes from +1 to −1. (+1/−1) lies 1.09 eV above the valence-band top and 1.00 eV below the conduction-band bottom. It takes more than one electron at once (negative U), and there the charge 0 lies 0.64 eV higher.", "Counting from the valence-band top, the study from r²SCAN's energies, in the same gap, has (+1/−1) at 1.03 eV.", "At a charge of +1, it has 1 As at 1.53 Å and 1 Al at 1.86 Å. At a charge of −1, it has 2 Al at 1.84 to 1.87 Å.", "The defect's own relaxation in HSE06 gained 0.01 eV at +1, 0.02 eV at 0 and 0.00 eV at −1.", "From H₂ gas at 1000 K and 1 bar, whatever else that would form, H⁺ costs 1.07 eV with the Fermi level at the valence-band top."]}, "run_times": {"this_property": ["Our DFT code, r²SCAN single point (2 atoms, 6×6×6 k-mesh): 4 s on 4 vCPUs (AMD EPYC).", "Our DFT code, HSE06 single point with band energies (2 atoms, 6×6×6 k-mesh, bands at 1 k-point): 5 s on 16 vCPUs (AMD EPYC).", "Our DFT code, r²SCAN single point with band energies (2 atoms, 7×7×7 k-mesh, bands at 4 k-points): 5 s on 4 vCPUs (AMD EPYC).", "Our DFT code, r²SCAN DFPT Γ-point phonons, permittivity and Born charges with their ground state (2 atoms, 7×7×7 k-mesh, 7×7×7 k-mesh for the density and further k-points of its own for the field's response): 6 s on 4 vCPUs (AMD EPYC).", "pydefect, finite-size charge corrections, 21 runs: 2 s each on 4 vCPUs (Intel Xeon), summing to 42 s.", "Its runs, timed or not, include those on the perfect crystal, and the semilocal search for the defect's structures."]}}